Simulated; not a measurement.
{"formula": "Te", "space_group": "P3_121", "property": "relaxed structure and ground state", "method": {"name": "optB88-vdW", "program": "VASP 6.6.1", "in_general": "The crystal is relaxed with density functional theory in VASP, a plane-wave PAW code, using optB88-vdW, a nonlocal van der Waals functional, with spin. DFT starts from a learned potential's guess (PET-MAD or PET-OMat) where that lies near the starting structure, and from the starting structure too where the guess goes far. A few collinear magnetic orders are tried wherever a moment survives, and the relaxation keeps the starting symmetry unless such an order lowers it. All this is at 0 K, for perfectly ordered crystals, without zero-point energy, spin–orbit coupling or a Hubbard U. VASP gives the energies, forces and stresses, and our own optimiser moves the atoms and the cell, with the stress corrected for the finite cutoff.", "as_run": ["These runs have the PAW file Te_sv_GW, which has Te's 4s, 4p and 4d shells in the valence, though most of our runs in VASP freeze those."], "caveats": ["Spin–orbit coupling, which is left out, may narrow or close this gap. In our tests on 257 tellurides, pooled over methods from PBE and r²SCAN to hybrids and G₀W₀, it took 0.2 eV off the gap in the median, and up to 0.6."]}, "structure": {"cell": {"a": 4.5, "c": 5.981}, "sites": [["Te", "3a", 0.2711, 0, "1/3"]], "relaxed_in": "optB88-vdW", "starting_structure": "a measured one from the Crystallography Open Database", "before_relaxation": {"space_group": "P3_121", "cell": {"a": 4.457, "c": 5.929}, "sites": [["Te", "3a", 0.2633, 0, "1/3"]]}}, "values": {"volume_Å3_per_atom": 34.97, "density_g_per_cm3": 6.06, "formation_energy_eV_per_atom": 0.0, "band_gap_eV": 0.18, "least_direct_gap_eV": 0.2, "magnetic_order": "none"}, "measured": ["Measured at an unlisted temperature: a = 4.457 Å and c = 5.929 Å (Cherin and Unger, Acta Crystallographica 23, 670, 1967; COD 2310839). The relaxed volume is 2.8% larger. In the measured cell, the relaxed fractional coordinates put every atom within 0.04 Å of its measured place."], "notes_on_the_results": {"notes": ["Relaxed Te: space group P3_121, 3 atoms in the primitive cell, 34.97 Å³ per atom, 6.06 g/cm³", "Neighbours: Te has 2 Te at 2.91 Å (102° apart).", "The strongest bonds, judged by their lengths, form chains, and the shortest contact between those is Te–Te at 3.50 Å.", "Formation energy: 0.000 eV per atom, from trigonal Te (space group P3_121).", "Magnetism: no moments survive from a start with parallel spins.", "Band gap (optB88-vdW): 0.18 eV, indirect, from a point near k = (0.33, 0.33, 0.47) to H. At their nearest, the two edges' k-points lie 0.03 Å⁻¹ apart. The least direct gap is 0.20 eV, at a point near k = (0.33, 0.33, 0.49). Spin–orbit coupling, which is left out, may narrow or close this gap. In our tests on 257 tellurides, pooled over methods from PBE and r²SCAN to hybrids and G₀W₀, it took 0.2 eV off the gap in the median, and up to 0.6. Here k is in the reciprocal axes of the conventional cell.", "These runs have the PAW file Te_sv_GW, which has Te's 4s, 4p and 4d shells in the valence, though most of our runs in VASP freeze those."]}, "run_times": {"this_calculation": ["VASP, optB88-vdW single point, 2 runs (3 atoms): 30 s (48 k-points, spin-polarised, light settings) and 56 s (288 k-points) on 16 vCPUs (AMD EPYC).", "The learned potential PET-OMat, finite-difference Hessian to precondition DFT's relaxation, 2 runs (3 atoms): 14 to 17 s each on 4 vCPUs (AMD EPYC).", "VASP, optB88-vdW relaxation, 2 runs (3 atoms): 3.0 min (240 k-points, 4 steps) and 3.0 min (100 k-points, 5 steps) on 16 vCPUs (AMD EPYC).", "VASP, optB88-vdW single point with band energies (3 atoms, 240 k-points, bands at 152 k-points): 2.5 min on 16 vCPUs (Intel Xeon).", "Together these used 2.7 vCPU-hours."]}}